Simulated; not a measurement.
{"formula": "WP3O9", "space_group": "Cc", "property": "orbital make-up of the electronic states", "method": {"name": "r²SCAN+U (U = 3 eV on W), with Löwdin's projections of the states", "program": "our DFT code", "known_error": "In our tests on eleven compounds of Cr to Ni, VASP's U, which acts on other orbitals than our DFT code's, gave the d states 1 to 9 points more of the valence edge, in one made the lowest empty state another band's, and moved the d states' centre up by up to 0.4 eV and the anion's p down by up to 0.6 in the five where those were compared, while another choice of orbitals often changes a share by 10 to 60% of itself."}, "notes": ["Our DFT code projects the states on free atoms' orbitals, made orthogonal by Löwdin's method, and our own script averages over energy, so counts and shares are approximate.", "A shell's centre is the mean energy of the middle 80% of its filled states, over all its element's atoms, and its marks are the means around their 10% and 90% points. Its count includes its share of the bonds, so a formally empty shell has one too.", "Energies are from the valence-band top, and states are counted down to −12 eV. A shell may have gaps between its marks, so its centre is a mean and needn't be a level. Weight in a distant band can pull a mark far out, and the centre too.", "The U lowers the filled states of the shell that it acts on and raises the empty ones, so these figures depend on its size.", "The shares of the highest filled and the lowest empty state are means over any states that are degenerate with them. Those within 0.3 eV can differ, since a flatter band nearby can outweigh that state.", "These states are calculated without spin–orbit coupling, which would split W 5d.", "The remaining notes are on the crystal's structure and ground state.", "The gap in r²SCAN+U may be too narrow, but a U on Mo or W can also open a gap in a crystal that is really a metal.", "The magnetic orders were compared without spin–orbit coupling, which is strong on W, and can change which is lowest.", "r²SCAN+U can choose the wrong magnetic order, or give one to a crystal that really has none."], "caution": "Some of these results are doubtful; see the notes after them.", "values": {"filled_shells": {"W 5d": {"electrons_per_atom": 3.9, "centre_eV": -2.62, "lower_mark_eV": -7.8, "upper_mark_eV": -0.1}, "P 3p": {"electrons_per_atom": 1.0, "centre_eV": -7.58, "lower_mark_eV": -11.1, "upper_mark_eV": -4.1}, "O 2p": {"electrons_per_atom": 4.8, "centre_eV": -5.3, "lower_mark_eV": -8.7, "upper_mark_eV": -3.1}}, "shares_within_0.3_eV_of_the_valence_band_top_percent": {"W 5d": 67, "O 2p": 28, "P 3p": 2, "the rest": 3}, "shares_within_0.3_eV_of_the_conduction_band_bottom_percent": {"O 2p": 5, "P 3p": 1, "the rest": 93}, "shares_of_the_highest_filled_state_percent": {"W 5d": 64, "O 2p": 32, "P 3p": 1, "the rest": 3}, "shares_of_the_lowest_empty_state_percent": {"O 2p": 4, "the rest": 96}, "other_spins_edge_below_the_valence_band_top_eV": 2.68, "other_spins_edge_above_the_conduction_band_bottom_eV": 0.28, "top_and_bottom_have_opposite_spins": false}, "structure": {"cell": {"a": 13.586, "b": 6.64, "c": 9.646, "beta": 127.06}, "sites": [["W", "4a", 0, 0.2383, 0], ["P", "4a", 0.1435, 0.1034, 0.8269], ["P", "4a", 0.2435, 0.4339, 0.7337], ["P", "4a", 0.3557, 0.0871, 0.6724], ["O", "4a", 0.0376, 0.1195, 0.8344], ["O", "4a", 0.1278, 0.0353, 0.1939], ["O", "4a", 0.1551, 0.4217, 0.0962], ["O", "4a", 0.1728, 0.3214, 0.795], ["O", "4a", 0.2678, 0.0561, 0.0116], ["O", "4a", 0.2663, 0.2692, 0.6355], ["O", "4a", 0.361, 0.4888, 0.3925], ["O", "4a", 0.3913, 0.0194, 0.3322], ["O", "4a", 0.457, 0.1587, 0.6669]], "relaxed_in": "r²SCAN+U (U = 3 eV on W)", "starting_structure": "a calculated one from the Alexandria database"}, "ground_state": {"method": "r²SCAN+U", "program": "our DFT code", "energy_above_hull_meV_per_atom": 0, "magnetic_order": "ferromagnetic", "kind_of_order_is_decided_in_this_method": false}, "notes_on_the_results": {"notes": ["What a shell has below the lowest energy that is counted, as in the 2s bands of N, O and F, is left out, so its count can be short. That limit may run through a band here, so the marks and centres of P 3p may depend on it.", "The rest of the states lies in shells that aren't named, such as most elements' outer s, or in no orbital, as between the atoms. At the conduction-band bottom it is so large that the named shells are a poor description. Most metals' empty p shells aren't projected on, so their neighbours' counts and shares take in part of that weight.", "The remaining notes are on the crystal's structure and ground state.", "The magnetic order is undecided, since the lowest states are too close to rank with confidence.", "The gap depends on the order: in r²SCAN+U and on the same k-points, another state, with opposed spins and no net moment, has a gap that is 0.17 eV wider."]}, "run_times": {"this_property": ["Our DFT code, r²SCAN+U single point with density of states (26 atoms, 5×5×5 k-mesh, 10×10×10 k-mesh for the density of states, spin-polarised): 5.8 min on 16 vCPUs (AMD EPYC)."]}}